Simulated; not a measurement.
{"formula": "BiFePaO5", "space_group": "C2/c", "property": "orbital make-up of the electronic states", "method": {"name": "r²SCAN+U (U = 2.5 eV on Fe), with Löwdin's projections of the states", "program": "our DFT code", "known_error": "In our tests on eleven compounds of Cr to Ni, VASP's U, which acts on other orbitals than our DFT code's, gave the d states 1 to 9 points more of the valence edge, in one made the lowest empty state another band's, and moved the d states' centre up by up to 0.4 eV and the anion's p down by up to 0.6 in the five where those were compared, while another choice of orbitals often changes a share by 10 to 60% of itself."}, "notes": ["Our DFT code projects the states on free atoms' orbitals, made orthogonal by Löwdin's method, and our own script averages over energy, so counts and shares are approximate.", "A shell's centre is the mean energy of the middle 80% of its filled states, over all its element's atoms, and its marks are the means around their 10% and 90% points. Its count includes its share of the bonds, so a formally empty shell has one too.", "What a shell has below the lowest energy that is counted, as in the 2s bands of N, O and F, is left out, so its count can be short.", "Energies are from the valence-band top, and states are counted down to −12 eV, or −17 for Bi 6s. A shell may have gaps between its marks, so its centre is a mean and needn't be a level. Weight in a distant band can pull a mark far out, and the centre too.", "The U lowers the filled states of the shell that it acts on and raises the empty ones, so these figures depend on its size.", "In reality the 5f states of Pa are much changed by spin–orbit coupling and by correlation, which are left out, so their figures are only a rough guide.", "The shares of the highest filled and the lowest empty state are means over any states that are degenerate with them. Those within 0.3 eV can differ, since a flatter band nearby can outweigh that state.", "The rest of the states lies in shells that aren't named, such as most elements' outer s, or in no orbital, as between the atoms. Most metals' empty p shells aren't projected on, so their neighbours' counts and shares take in part of that weight.", "The d shell of Pa is wide enough to take in part of the neighbours' states, so its weight in the filled states can be too high.", "These states are calculated without spin–orbit coupling, which would split Bi 6p.", "The remaining notes are on the crystal's structure and ground state.", "Few compounds of Pa have been made, so a missing competing phase is likelier than usual.", "In our tests on oxides, the gap in r²SCAN with a U missed measured ones by 0.5 eV on average, and was about as often too wide as too narrow.", "With spin–orbit coupling a gap in r²SCAN+U is usually too narrow, so it needn't be nearer the real one than the gap without.", "r²SCAN+U can choose the wrong magnetic order, or give one to a crystal that really has none."], "caution": "The crystal's structure or ground state is in some doubt; see the notes after the results.", "structure": {"cell": {"a": 7.145, "b": 9.972, "c": 6.608, "beta": 93.53}, "sites": [["Bi", "4a", 0, 0, 0], ["Fe", "4e", 0, 0.2669, 0.25], ["Pa", "4e", 0, 0.6033, 0.25], ["O", "4e", 0, 0.8231, 0.25], ["O", "8f", 0.0887, 0.4003, 0.0693], ["O", "8f", 0.1869, 0.1149, 0.2708]], "relaxed_in": "r²SCAN+U (U = 2.5 eV on Fe)", "starting_structure": "a calculated one from the Alexandria database"}, "values": {"filled_shells": {"Bi 6s": {"electrons_per_atom": 1.8, "centre_eV": -9.45, "lower_mark_eV": -10.8, "upper_mark_eV": -1.7}, "Bi 6p": {"electrons_per_atom": 1.3, "centre_eV": -4.8, "lower_mark_eV": -6.1, "upper_mark_eV": -3.0}, "Fe 3d": {"electrons_per_atom": 6.1, "centre_eV": -3.55, "lower_mark_eV": -6.0, "upper_mark_eV": -0.4}, "Pa 6d": {"electrons_per_atom": 1.6, "centre_eV": -4.55, "lower_mark_eV": -6.1, "upper_mark_eV": -2.4}, "Pa 5f": {"electrons_per_atom": 1.5, "centre_eV": -2.98, "lower_mark_eV": -4.9, "upper_mark_eV": -1.3}, "O 2p": {"electrons_per_atom": 4.8, "centre_eV": -3.52, "lower_mark_eV": -5.7, "upper_mark_eV": -1.6}}, "shares_within_0.3_eV_of_the_valence_band_top_percent": {"Fe 3d": 75, "O 2p": 14, "Pa 5f": 3, "Bi 6p": 2, "Pa 6d": 1, "the rest": 5}, "shares_within_0.3_eV_of_the_conduction_band_bottom_percent": {"Pa 5f": 83, "Bi 6p": 7, "O 2p": 3, "Fe 3d": 2, "Pa 6d": 1, "the rest": 3}, "shares_of_the_highest_filled_state_percent": {"Fe 3d": 76, "O 2p": 17, "Pa 5f": 2, "Bi 6s": 1, "Bi 6p": 1, "the rest": 4}, "shares_of_the_lowest_empty_state_percent": {"Pa 5f": 59, "Bi 6p": 23, "O 2p": 4, "Fe 3d": 3, "Pa 6d": 2, "the rest": 9}}, "ground_state": {"method": "r²SCAN+U", "program": "our DFT code", "energy_above_hull_meV_per_atom": 201, "magnetic_order": "antiferromagnetic"}, "notes_on_the_results": {"notes": ["The remaining notes are on the crystal's structure and ground state.", "The electrons with a U may settle in several states, and this is the lowest that a search found in this cell."]}, "run_times": {"this_property": ["Our DFT code, r²SCAN+U single point with density of states (16 atoms, 100 k-points, 900-point k-mesh for the density of states, spin-polarised): 5.1 min on 16 vCPUs (Intel Xeon)."]}}